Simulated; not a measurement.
{"formula": "Cs3FeBr5", "space_group": "I4/mcm", "property": "lattice thermal conductivity", "of": {"temperature_K": 300}, "method": {"name": "the phonons' Boltzmann equation with three-phonon, four-phonon and isotope scattering but none by spins, and wave-like tunnelling between branches, on forces from r²SCAN+U+rVV10", "program": "The DFT code, phono3py 4.13 and FourPhonon 1.3, with our own scripts for the force constants", "known_error": "In our tests near 300 K, some in PBEsol, crystals that were too anharmonic for this method or had imaginary modes came out at 0.3 to 4 times the measured value."}, "notes": ["The crystal is taken as perfectly ordered, and any mixing of its elements on one kind of site, as in a solid solution, would usually lower the conductivity, and greatly if their masses differ widely.", "The forces are those of the ferromagnetic state that was calculated, at 0 K. Heat that the spins carry is left out, and so is their scattering of phonons. That scattering would lower the lattice's part, above all where the spins are disordered. In our test at 300 K, MnF₂, MnO and MnTe, and NiO and Fe₂O₃ with a U, came out at 0.7 to 1.4 times their measured conductivities, but Cr₂O₃ at 3.4 times.", "An element's sites are numbered in the order in which the structure lists them.", "Wavevectors q are in the reciprocal axes of the conventional cell.", "The remaining notes are on the crystal's structure and ground state.", "In our tests on five chlorides and bromides, the gap in r²SCAN with a U was up to 1.5 eV too narrow.", "r²SCAN+U+rVV10 can choose the wrong magnetic order, or give one to a crystal that really has none."], "caution": "Some of these results are doubtful; see the notes after them.", "structure": {"cell": {"a": 9.426, "c": 15.437}, "sites": [["Cs", "4a", 0, 0, 0.25], ["Cs", "8h", 0.157, 0.657, 0], ["Fe", "4b", 0, 0.5, 0.25], ["Br", "4c", 0, 0, 0], ["Br", "16l", 0.1467, 0.6467, 0.3457]], "relaxed_in": "r²SCAN+U+rVV10 (U = 2.5 eV on Fe)", "starting_structure": "a calculated one from the Materials Project"}, "values": {"conductivity_W_per_m_K": null}, "ground_state": {"method": "r²SCAN+U+rVV10", "program": "dft", "energy_above_hull_meV_per_atom": 10, "magnetic_order": "ferromagnetic", "kind_of_order_is_decided_in_this_method": false}, "notes_on_the_results": {"notes": ["The conductivity isn't settled, since in displacements as large as thermal motion's at 300 K the cubic forces are 31.2% of the harmonic ones, and we trust force constants of the lattice at rest only up to 30%. The fitted force constants give no imaginary phonon.", "Its phonons' widths are on average 8.5% of their frequencies, where we trust this perturbation theory only up to 8%. Without four-phonon scattering, whose calculated rates are unsure once they are so high, the mean width would be 4.6%. The solution itself came to 0.31 W/(m K), as a mean over directions. That and the figures below may be far off, and count as no values. In our tests, crystals that were too anharmonic mostly came out at 0.4 to 0.9 times their measured conductivities, but CuI at 4 times. The force constants were fitted to the forces in 66 randomly displaced supercells, with Born charges found by perturbation theory with PBEsol+U, on the crystal as relaxed in that, with a U of 3.5 eV on Fe.", "By direction, the solution came to 0.30 W/(m K) in the plane of a and b, and 0.35 along c.", "The heat capacity is 1.07 MJ/(m³ K). In displacements as large as classical thermal motion's, the cubic forces are 31% of the harmonic ones. The strongest bonds set that figure, which says little of a loosely held atom. Over all the modes, most of which carry little heat, the phonons' widths are on average 8.5% of their frequencies, and would be 4.6% without four-phonon scattering. Four-phonon collisions make 23% of the scattering of those that carry the heat.", "Half of the heat is carried by phonons below 22 cm⁻¹, and nine tenths below 65, in a spectrum that reaches 259 and whose widest gap runs from 104 to 175. Half is carried by free paths of over 4.7 nm, in modes that hold 1.2% of the heat capacity. Half is carried by phonons that are faster than 1.3 km/s, and half by those that live longer than 3.1 ps. These medians follow whichever modes still carry the heat, so more scattering can raise them.", "By frequency, in steps of 10 cm⁻¹ from zero, the shares of the heat are 11, 32, 26, 10, 4, 4, 5 and 3%, with 5% above 80. By branch, counted from the lowest at each wavevector, the first 6 carry 20, 24, 21, 6, 3 and 2%, and the other 48 together 24%.", "These are the 8 modes with the largest shares of the heat on this mesh of 490 wavevectors, each with its number of equivalent wavevectors, its frequency, speed and lifetime, and their joint share: branch 3 at q = (1/7, 0, 1/5), ×8, 17 cm⁻¹, 2.5 km/s, 6.8 ps, 3.7%; branch 3 at q = (1/7, 0, 0), ×4, 11 cm⁻¹, 2.2 km/s, 13 ps, 3.6%; branch 2 at q = (1/7, 0, 0), ×4, 8 cm⁻¹, 1.6 km/s, 21 ps, 3.2%; branch 1 at q = (1/7, 0, 0), ×4, 7 cm⁻¹, 1.4 km/s, 24 ps, 2.8%; branch 2 at q = (1/7, 0, 1/5), ×8, 10 cm⁻¹, 1.5 km/s, 14 ps, 2.7%; branch 3 at q = (1/7, 1/7, 1/5), ×8, 21 cm⁻¹, 2.4 km/s, 4.2 ps, 2.0%; branch 3 at q = (1/7, 1/7, 0), ×4, 17 cm⁻¹, 2.3 km/s, 7.1 ps, 1.7%; branch 2 at q = (0, 0, 1/5), ×2, 7 cm⁻¹, 1.6 km/s, 28 ps, 1.6%. The modes nearest Γ also stand for the longer waves that the mesh misses, so their shares, and those of the lowest frequencies, depend on the mesh. The four-phonon rates are sampled at random, so the lifetime and share of a mode that is scattered mostly that way can be far off.", "It would be 24% higher without four-phonon scattering, the same with one isotope of each element, and the same by relaxation times. Tunnelling between modes gives 44% of it, or 0.14 W/(m K), which is left out of the shares of the heat above. Our own correction for the longest sound waves, which phono3py's mesh samples poorly, gives 7% of the conductivity. In grains of 100 nm, whose walls scatter every phonon, it is 0.30 W/(m K), or 97% as much. That includes 0.14 W/(m K) of tunnelling, which was calculated again with the walls' scattering added to the modes' widths. Of the heat in those grains, tunnelling aside, half is carried below 24 cm⁻¹ and nine tenths below 67, and the lowest three branches carry 62%. With tunnelling, the conductivity within such a grain is 0.28 W/(m K) along a, 0.28 along b and 0.33 along c. Tunnelling isn't calculated again for the mean values without four-phonon scattering and with one isotope of each element, but is held at 0.14 W/(m K).", "By the fitted force constants, the lowest optical mode at Γ is 23 cm⁻¹, with 50% of its kinetic energy on Br (50% on Br2), 36% on Cs (35% on Cs2) and 14% on Fe; and the lowest mode of the waves that double the cell, at q = (1/2, 1/2, 0), is 17 cm⁻¹, with 58% of its kinetic energy on Br (47% on Br2 and 11% on Br1), 30% on Cs (30% on Cs2) and 11% on Fe. Under 40 cm⁻¹ the fit can be off by tens of cm⁻¹, and can hide a weak instability. A mode can be low because its atoms are heavy, so these shares needn't show which atom is held most loosely.", "At 300 K its phonons are strongly damped. Heat then also shifts their frequencies, which is left out, and can change the value by a third or more.", "A separate calculation of its harmonic spectrum, by frozen waves, found no imaginary mode at its own wavevectors.", "The remaining notes are on the crystal's structure and ground state.", "The magnetic order is undecided, since the lowest states are too close to rank with confidence.", "The gap depends on the order: in r²SCAN+U+rVV10 and on the same k-points, another state, with opposed spins and no net moment, has a gap that is 0.08 eV wider."]}, "run_times": {"this_property": ["Drawing of randomly displaced supercells: 1 s on 4 vCPUs (AMD EPYC).", "r²SCAN+U+rVV10 single point, 70 runs (spin-polarised): from 25 s (54 atoms, 2 k-points) to 2.0 min (90 atoms, 4 k-points) on 16 vCPUs (AMD EPYC), summing to 76 min.", "PBEsol+U single point, 4 runs (18 atoms, spin-polarised): from 10 s (2×2×2 k-mesh, light settings) to 17 s (16 k-points) on 4 vCPUs (AMD EPYC), summing to 52 s.", "PBEsol+U search for the lowest filling of the orbitals, 2 runs (18 atoms, 9 k-points, spin-polarised, light settings): 11 s to 3.0 min each on 4 vCPUs (AMD EPYC).", "PBEsol+U relaxation (18 atoms, 16 k-points, spin-polarised, 5 steps): 29 s on 4 vCPUs (AMD EPYC).", "PBEsol+U relaxation (18 atoms, 75 k-points, spin-polarised, 2 steps): 15 s on 16 vCPUs (AMD EPYC).", "PBEsol+U single point with band energies, 2 runs (18 atoms, 75 k-points, spin-polarised): 16 s (bands at 16 k-points) and 20 s (bands at 32 k-points) on 16 vCPUs (AMD EPYC).", "PBEsol+U DFPT permittivity and Born charges with their ground state (18 atoms, 3×3×3 k-mesh, further k-points of its own for the field's response, spin-polarised): 92 s on 16 vCPUs (AMD EPYC).", "phono3py and FourPhonon, phonon Boltzmann transport with three-phonon scattering and randomly sampled four-phonon processes, after a fit of force constants to given forces (18 atoms, 490 three-phonon q-points): 3.3 min on 16 vCPUs (Intel Xeon).", "Together these used 22 vCPU-hours."]}}